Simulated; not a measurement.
{"formula": "Hf2Ni3Cu4", "space_group": "C2/m", "property": "electric field gradients and quadrupole couplings", "method": {"name": "r²SCAN", "program": "our DFT code", "known_error": "In our tests on 74 crystals, 83 quadrupole couplings of various elements lay typically 10% from the measured ones, and within 25% four times in five, though small ones can be far off."}, "notes": ["The gradients are for atoms at rest. Vzz is the tensor's principal value of largest size. A coupling is the size of eQVzz/h, for the isotope's tabulated quadrupole moment Q (Stone, IAEA, INDC(NDS)-0833, 2021). A site's number counts its element's sites in the structure's order.", "Spin–orbit coupling is left out, which can move the gradients at and beside Hf. In our tests it moved some heavy elements' by next to nothing, and Bi's in Bi₂Se₃ by over half."], "caution": "Some of these results are doubtful; see the notes after them.", "values": {"sites": {"Hf": {"Vzz_1e21_V_per_m2": 5.25, "asymmetry": 0.95, "isotope": "177Hf", "quadrupole_coupling_size_MHz": 428, "highest_NQR_line_MHz": 82.9}, "Ni1": {"Vzz_1e21_V_per_m2": -2.75, "asymmetry": 0.45, "isotope": "61Ni", "quadrupole_coupling_size_MHz": 10.8, "highest_NQR_line_MHz": 5.57}, "Ni2": {"Vzz_1e21_V_per_m2": -2.58, "asymmetry": 0.47, "isotope": "61Ni", "quadrupole_coupling_size_MHz": 10.1, "highest_NQR_line_MHz": 5.24}, "Cu": {"Vzz_1e21_V_per_m2": -3.11, "asymmetry": 0.43, "Vzz_axis": "at 33° to its shortest bond (to Cu)", "isotope": "63Cu", "quadrupole_coupling_size_MHz": 16.5, "highest_NQR_line_MHz": 8.53}}}, "structure": {"cell": {"a": 4.737, "b": 8.165, "c": 6.287, "beta": 105.66}, "sites": [["Hf", "4i", 0.4076, 0, 0.7498], ["Ni", "2a", 0, 0, 0], ["Ni", "4e", 0.25, 0.25, 0], ["Cu", "8j", 0.1264, 0.1626, 0.3462]], "relaxed_in": "r²SCAN", "starting_structure": "a calculated one, made by putting other elements into a structure from the Materials Project or the Crystallography Open Database and relaxing it with the learned potential PET-OMat"}, "ground_state": {"method": "r²SCAN", "program": "our DFT code", "energy_above_hull_meV_per_atom": 0, "magnetic_order": "none"}, "notes_on_the_results": {"notes": ["By Löwdin's projections, Cu's d orbitals hold 9.69 electrons, and dxy + dx²−y² − (dxz + dyz)/2 − dz² is −0.01, with z along the axis of Vzz. These counts move charge from anions to cations, so they compare only between sites with like neighbours, and to about 0.03 electron. A positive imbalance makes Vzz more positive, but uneven p orbitals, which aren't counted, often outweigh it.", "The gradient at Ni1 and Ni2 is less sure than the known error says. In our repeats of gradients over 0.3 × 10²¹ V/m² that passed our other checks, our DFT code's and VASP's sizes differed by over a quarter at 17 of 48 sites of Ni and 12 of 44 of Ir, against 4% of all others.", "At Hf, Ni1 and Ni2, a coarser mesh of k-points may change the gradient by up to a quarter, or by 0.04 × 10²¹ V/m² where it is small.", "Where the asymmetry is near 1, Vzz's sign and axis say little."]}, "run_times": {"this_property": ["Our DFT code, r²SCAN single point with electric field gradients, 2 runs (9 atoms): 38 s (1,600 k-points) and 75 s (3,300 k-points) on 16 vCPUs (AMD EPYC).", "Our DFT code, r²SCAN single point (9 atoms, 756 k-points): 28 s on 16 vCPUs (AMD EPYC).", "Together these used 38 vCPU-minutes."]}}